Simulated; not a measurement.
{"formula": "Ra2ZnP2", "space_group": "Ibam", "property": "electric field gradients and quadrupole couplings", "method": {"name": "r²SCAN+rVV10", "program": "dft", "known_error": "In our tests on 74 crystals, 83 quadrupole couplings of various elements lay typically 10% from the measured ones, and within 25% four times in five, though small ones can be far off."}, "notes": ["The gradients are for atoms at rest. Vzz is the tensor's principal value of largest size. A coupling is the size of eQVzz/h, for the isotope's tabulated quadrupole moment Q (Stone, IAEA, INDC(NDS)-0833, 2021).", "We haven't compared a gradient at Ra with measurement, so the known error doesn't cover it.", "The values leave out spin–orbit coupling.", "The remaining notes are on the crystal's structure and ground state.", "Nearly all the compounds of Ra from which the hull is built are copies of like elements' compounds, so a missing competing phase is likelier than usual."], "caution": "The crystal's structure or ground state is in some doubt; see the notes after the results.", "values": {"sites": {"Ra": {"Vzz_1e21_V_per_m2": -12.5, "asymmetry": 0.79}, "Zn": {"Vzz_1e21_V_per_m2": -0.25, "asymmetry": 0.74, "Vzz_axis": "along c", "isotope": "67Zn", "quadrupole_coupling_size_MHz": 0.723, "highest_NQR_line_MHz": 0.2}, "P": {"Vzz_1e21_V_per_m2": -3.18, "asymmetry": 0.19}}}, "structure": {"cell": {"a": 6.914, "b": 13.519, "c": 6.468}, "sites": [["Ra", "8j", 0.1915, 0.3595, 0], ["Zn", "4a", 0, 0, 0.25], ["P", "8j", 0.1922, 0.1023, 0]], "relaxed_in": "r²SCAN+rVV10", "starting_structure": "a guess, made by putting other elements into another crystal's structure, with its cell estimated from like compounds, by learned potentials and a fit to DFT's volumes"}, "ground_state": {"method": "r²SCAN+rVV10", "program": "dft", "energy_above_hull_meV_per_atom": 0, "magnetic_order": "none"}, "notes_on_the_results": {"notes": ["The remaining notes are on the crystal's structure and ground state.", "At its size, the gap in r²SCAN+rVV10 is typically 20 to 40% too narrow, by our tests, and can be under half the real one."]}, "run_times": {"this_property": ["r²SCAN+rVV10 single point with electric field gradients (10 atoms, 128 k-points): 19 s on 4 vCPUs (AMD EPYC)."]}}